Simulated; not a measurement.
{"formula": "Li2Ba3I8", "space_group": "C2/m", "property": "relaxed structure and formation energy", "method": {"name": "r²SCAN+rVV10", "program": "our DFT code"}, "notes": ["A learned potential took the relaxation's first steps, and DFT finished it. No distortion of lower symmetry was looked for, except any that an order of spins or orbitals brings, so the crystal may be unstable against one.", "The values with spin–orbit coupling rest on a further run, with no atom moved. All the others leave it out. In our tests on six compounds, our DFT code and VASP differed by 0.01 eV per atom on average in the coupling's effect on the formation energy.", "The hull is built from a list of measured and predicted phases of these elements, in the same method. Most of those were relaxed by a learned potential and then loosely by DFT, which in a few left the potential's cell as it was.", "A label such as Ba1 counts that element's sites, in the structure's order.", "The formation energy is relative to bcc Li, bcc Ba and solid I₂.", "Our list of phases has no other structure of this formula, so none was compared.", "The gap of a halide in r²SCAN+rVV10 is typically 25 to 35% too narrow, by our tests.", "With spin–orbit coupling a gap in r²SCAN+rVV10 is usually too narrow, so it needn't be nearer the real one than the gap without."], "structure": {"cell": {"a": 14.695, "b": 10.095, "c": 8.618, "beta": 112.66}, "sites": [["Li", "4i", 0.3418, 0, 0.8846], ["Ba", "2a", 0, 0, 0], ["Ba", "4h", 0, 0.2664, 0.5], ["I", "4i", 0.1287, 0, 0.7392], ["I", "4i", 0.3645, 0, 0.2202], ["I", "8j", 0.1316, 0.2584, 0.2467]], "relaxed_in": "r²SCAN+rVV10", "before_relaxation": {"source": "a calculated one from the Alexandria database", "space_group": "C2/m", "cell": {"a": 15.353, "b": 10.18, "c": 8.714, "beta": 112.29}, "sites": [["Li", "4i", 0.3398, 0, 0.8842], ["Ba", "2a", 0, 0, 0], ["Ba", "4h", 0, 0.2658, 0.5], ["I", "4i", 0.1283, 0, 0.7415], ["I", "4i", 0.3681, 0, 0.2239], ["I", "8j", 0.1271, 0.2597, 0.2448]]}}, "values": {"formation_energy_eV_per_atom": -1.773, "energy_above_hull_meV_per_atom": 98, "cohesive_energy_eV_per_atom": 3.43, "band_gap_eV": 3.76, "gap_is_direct": false, "least_direct_gap_eV": 3.8, "density_g_per_cm3": 4.06, "volume_Å3_per_atom": 45.38, "magnetic_order": "none", "formation_energy_with_spin_orbit_eV_per_atom": -1.757, "band_gap_with_spin_orbit_eV": 3.57, "least_direct_gap_with_spin_orbit_eV": 3.61, "dimensions_of_bonding": 3, "is_polar": false, "nearest_neighbours_Å": {"Li–I": 2.78, "Ba–I": 3.41}, "neighbours": {"Li": "4 I (3 at 2.78 and 1 at 2.89 Å) [LiI₄, with angles of 97, 116 and 123°]", "Ba1": "6 I at 3.45 Å [BaI₆ octahedron, angles 82 to 98°]", "Ba2": "6 I (2 at 3.41, 2 at 3.43 and 2 at 3.47 Å) [BaI₆ octahedron, angles 78 to 98°]", "I1": "1 Li at 2.89 Å and 3 Ba (1 at 3.45 and 2 at 3.47 Å)", "I2": "1 Li at 2.78 Å and 2 Ba at 3.41 Å", "I3": "1 Li at 2.78 Å and 2 Ba at 3.43 and 3.45 Å"}, "lowest_mixture_of_other_formulas": [{"formula": "BaI2", "space_group": "Pnma", "share_of_atoms": 0.692, "formation_energy_eV_per_atom": -2.096, "structure_is_from": "the Materials Project"}, {"formula": "LiI", "space_group": "Fm-3m", "share_of_atoms": 0.308, "formation_energy_eV_per_atom": -1.365, "structure_is_from": "the Materials Project"}], "energy_above_that_mixture_meV_per_atom": 98}, "notes_on_the_results": {"notes": ["Through its 4 I, Li shares corners with 9 Ba. Through its 6 I, each Ba shares edges with 4 Ba, and corners with 6 Li.", "No moments survive from a start with parallel spins.", "The band gap is indirect, from Γ to the zone-boundary point k = (0, 0, 0.5). The least direct gap lies at Γ. Here k is in the reciprocal axes of the conventional cell."], "on_the_method": {"known_error": "On compounds with a large volume per atom in our tests, it missed measured formation enthalpies by 0.06 eV per atom and volumes by 1.7% on average. Its competing phases and elements may have used any of our builds. Put on one zero, their energies agreed within 0.13 meV per atom in nine of ten, but about one magnetic run in fifty ended in another state."}}, "run_times": {"relaxation_and_ground_state": ["The learned potential PET-MAD, first guess at the structure, which DFT may not use (13 atoms): 8 s on 4 vCPUs (Intel Xeon).", "Our DFT code, r²SCAN+rVV10 single point, 2 runs (13 atoms): 15 s (12 k-points) and 27 s (18 k-points, spin-polarised) on 4 vCPUs (Intel Xeon).", "Our DFT code, r²SCAN+rVV10 relaxation, 2 runs (13 atoms): 15 s (75 k-points, 2 steps) and 24 s (18 k-points, 8 steps) on 16 vCPUs (Intel Xeon).", "Our DFT code, r²SCAN+rVV10 single point with band energies, 2 runs (13 atoms, 24 k-points): 13 s (bands at 68 k-points) and 16 s (bands at 20 k-points) on 16 vCPUs (Intel Xeon).", "Our DFT code, r²SCAN+rVV10+SOC single point with band energies, 2 runs (13 atoms, 12 k-points): 15 s (bands at 11 k-points) and 39 s (with a search for the band edges over many further k-points) on 16 vCPUs (Intel Xeon).", "Together these used 36 vCPU-minutes."]}}